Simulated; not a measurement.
{"formula": "Gd2Cr2C3", "space_group": "C2/m", "property": "Mössbauer parameters", "of": {"nucleus": "155Gd"}, "method": {"name": "r²SCAN", "program": "dft", "known_error": "In our tests its isomer shifts missed 17 measured ones by 0.02 mm/s on average, of a range of 0.7."}, "notes": ["The parameters are for atoms at rest. Velocities are for the γ ray of 86.5 keV. The coupling is eQVzz, for the ground level's tabulated quadrupole moment Q of +1270 mb (Stone, IAEA, INDC(NDS)-0833, 2021).", "The isomer shift is against a source in SmPd₃, from the density at the nucleus by a straight line that is fitted to the measured shifts of 17 sites. Thirteen of those sites are in closely related silicides, and none is in an oxide. In our tests on three metals, Vzz was 0.4 to 1.6 times the measured one.", "Spin–orbit coupling is left out, which can move the gradients at and beside Gd. In our tests it moved some heavy elements' by next to nothing, and Bi's in Bi₂Se₃ by over half.", "The gradients are those of the magnetic state, whose order, uneven filling of the orbitals or slight distortion can give a site a gradient or an asymmetry that the structure's symmetry forbids.", "The remaining notes are on the crystal's structure and ground state.", "r²SCAN puts the magnetic metals Cr, Fe and Co too low in energy beside many of their compounds, so one that has been made can seem unstable, most of all where that element is among its competing phases.", "r²SCAN can give a metal moments that are too large, or that the real one lacks, and can choose the wrong order."], "caution": "The crystal's structure or ground state is in some doubt; see the notes after the results.", "values": {"sites": {"Gd": {"isomer_shift_mm_per_s": 0.45, "quadrupole_coupling_mm_per_s": -7.28, "Vzz_1e21_V_per_m2": -16.5, "asymmetry": 0.7, "Vzz_axis": "towards a neighbouring C"}}}, "structure": {"cell": {"a": 10.396, "b": 3.428, "c": 5.611, "beta": 105.18}, "sites": [["Gd", "4i", 0.3963, 0, 0.6807], ["Cr", "4i", 0.1575, 0, 0.8943], ["C", "2a", 0, 0, 0], ["C", "4i", 0.2899, 0, 0.2236]], "relaxed_in": "r²SCAN", "starting_structure": "a calculated one from the Materials Project"}, "ground_state": {"method": "r²SCAN", "program": "dft", "energy_above_hull_meV_per_atom": 10, "magnetic_order": "antiferromagnetic", "kind_of_order_is_decided_in_this_method": false}, "notes_on_the_results": {"notes": ["No hyperfine field is given, since in our tests at Eu and Gd its contact part was 3 to 8 times the whole measured field.", "The remaining notes are on the crystal's structure and ground state.", "The magnetic order is undecided, since the lowest states are too close to rank with confidence."]}, "run_times": {"this_property": ["r²SCAN single point with electric field gradients, 2 runs (14 atoms, spin-polarised): 78 s (486 k-points) and 2.4 min (980 k-points) on 16 vCPUs (AMD EPYC)."]}}